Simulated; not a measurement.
{"formula": "Fe3PdP4", "space_group": "Pm", "property": "magnetocrystalline anisotropy and orbital moments", "method": {"name": "r²SCAN with spin–orbit coupling, in the projected form, by second variation, summed by tetrahedra", "program": "dft", "known_error": "On 20 ferromagnetic metals in our tests, given their measured structures and orders, it had the measured easy direction for 16 and the anisotropy constant within a factor of two for 10, but another order can reverse its sign. r²SCAN has no unique form for spins that can tilt. On 60 random magnets with small cells, in the DFT code but with smearing, older PAW data and coarser k-meshes, the spin–orbit part in its multicollinear form, which we trust less, differed from the projected form's by a median of 21%, and had the other sign for 6. In the projected form, second variation came within 10% of self-consistent runs for 56 of the 58 of those that had both."}, "notes": ["Spin–orbit coupling is added to the collinear state by second variation. In r²SCAN the spin moments within atomic spheres are Fe1 0.91, Fe2 −0.20, Fe3 −0.12, Pd −0.04 μB.", "The anisotropy is for 0 K, and includes the dipolar energy. We haven't tested the orbital moments against measurements.", "An element's sites are numbered as they come in the structure.", "The remaining notes are on the crystal's structure and ground state.", "r²SCAN puts the magnetic metals Cr, Fe and Co too low in energy beside many of their compounds, so one that has been made can seem unstable, most of all where that element is among its competing phases.", "r²SCAN can give a metal moments that are too large, or that the real one lacks, and can choose the wrong order."], "caution": "The crystal's structure or ground state is in some doubt; see the notes after the results.", "values": {"anisotropy_constant_MJ_per_m3": 0.083, "anisotropy_energy_meV_per_magnetic_atom": 0.05, "easy_axis": "[1 0 0.05]", "hard_axis": "[−0.04 0 1]", "direction_is_clear_of_the_k_point_error": true, "spin_magnetisation_T": 0.06, "orbital_moments_μB": {"spins along [1 0 0.05]": {"Fe1": 0.02, "Fe2": 0.001, "Pd": 0.004}, "spins along b": {"Fe1": 0.015, "Fe2": 0.006, "Pd": 0.003}}}, "structure": {"cell": {"a": 5.165, "b": 3.283, "c": 5.719, "beta": 91.09}, "sites": [["Fe", "1a", 0, 0, 0], ["Fe", "1a", 0.4955, 0, 0.9188], ["Fe", "1b", 0.4994, 0.5, 0.5213], ["Pd", "1b", 0.9986, 0.5, 0.4077], ["P", "1a", 0.3357, 0, 0.2846], ["P", "1a", 0.7795, 0, 0.6512], ["P", "1b", 0.2123, 0.5, 0.8046], ["P", "1b", 0.6717, 0.5, 0.1261]], "relaxed_in": "r²SCAN", "starting_structure": "a guess, made by putting other elements into another crystal's structure, and relaxing or resizing it with learned potentials"}, "ground_state": {"method": "r²SCAN", "program": "dft", "energy_above_hull_meV_per_atom": 107, "magnetic_order": "ferromagnetic", "kind_of_order_is_decided_in_this_method": false}, "notes_on_the_results": {"notes": ["The easiest direction is [1 0 0.05]. Spins along b cost 0.050 meV per magnetic atom more, and along [−0.04 0 1], the hardest, 0.053. The barrier between the first two is K = 0.083 MJ/m³, to within about 0.026 from the k-points and how they are summed.", "In meV per magnetic atom, the energy along b less that along [1 0 0.05] is made of +0.054 from spin–orbit coupling in second variation with smearing, +0.002 from removing the smearing and −0.006 from the dipolar fields between the atoms (without a sample's shape). Half the change in each element's spin–orbit energy is Fe +0.026, Pd +0.028, P +0.001. That splits what two elements cause together equally between them, and would add up to the first part if second order were exact.", "Orbital moments are means over a site's atoms, projected on orthogonalised (Löwdin) atomic orbitals, in second variation, and positive where parallel to the atom's spin.", "The anisotropy field 2|K|/M would be 3.78 T and the hardness 5.85, but no field, magnetic hardness or energy product is given as a value where μ₀M is under 0.2 T.", "The dipolar part is summed over the spin density of the run without spin–orbit coupling. It leaves out each atom's field on itself, taking an atom to be all the points that lie nearest to it.", "In its projected form, r²SCAN sees the spin density only along the direction that is being tested, so a tilt of the spins away from that direction has no exchange field.", "The finest k-mesh has 3,456 points. The directions' energies are summed on it by tetrahedra, which have no smearing but converge more slowly with the k-mesh. The density, the spin and orbital moments and the elements' shares have a Gaussian smearing of 0.1 eV. The PAW data and the cutoff, of 561 eV, are the defaults of the DFT code.", "The remaining notes are on the crystal's structure and ground state.", "The magnetic order is undecided, since the lowest states are too close to rank with confidence."]}, "run_times": {"this_property": ["r²SCAN single point (8 atoms, 432 k-points, spin-polarised): 57 s on 4 vCPUs (Intel Xeon).", "NumPy and SciPy, dipolar sum over the spin density: 4 s on 4 vCPUs (Intel Xeon).", "r²SCAN single point with force-theorem magnetic anisotropy, continued from the converged state (8 atoms, 432 k-points, 3,456-point k-mesh for the non-self-consistent bands, spin-polarised): 6.5 min on 4 vCPUs (Intel Xeon).", "Together these used 30 vCPU-minutes."]}}